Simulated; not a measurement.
{"formula": "KMnFeCl6", "space_group": "P312", "property": "band gap", "method": {"name": "HSE06, without phonons or spin–orbit coupling", "program": "dft", "known_error": "In our tests on 44 magnetic insulators of 3d metals, HSE06 missed the measured gap, mostly an edge of absorption, by 0.7 eV on average, and was usually too wide."}, "notes": ["The least direct gap is taken within one spin.", "HSE06's band edges were sought on its k-mesh, at points where the ground state's bands lie at or near their edges, and where its own levels pointed to a narrower gap. So a place that symmetry doesn't fix is usually taken from those bands, and is only rough.", "Coordinates of k are in the reciprocal axes of the conventional cell.", "The remaining notes are on the crystal's structure and ground state.", "r²SCAN+U+rVV10 can choose the wrong magnetic order, or give one to a crystal that really has none."], "values": {"band_gap_eV": 2.3, "gap_type": "indirect, but nearly direct", "valence_top_at": "near k = (0, 0, 0.33)", "conduction_bottom_at": "Γ", "least_direct_gap_eV": 2.33, "least_direct_gap_at": "near k = (0, 0, 0.23)", "sizes_of_the_largest_moments_within_atomic_spheres_μB": {"Mn": 4.48, "Fe": 4.12}}, "structure": {"cell": {"a": 6.418, "c": 6.673}, "sites": [["K", "1a", 0, 0, 0], ["Mn", "1d", "1/3", "2/3", 0.5], ["Fe", "1f", "2/3", "1/3", 0.5], ["Cl", "6l", 0.3787, 0.0149, 0.7089]], "relaxed_in": "r²SCAN+U+rVV10 (U = 1.7 eV on Mn and 2.5 eV on Fe)", "starting_structure": "a calculated one from the Alexandria database"}, "ground_state": {"method": "r²SCAN+U+rVV10", "program": "dft", "energy_above_hull_meV_per_atom": 15, "band_gap_eV": 1.59, "magnetic_order": "ferrimagnetic"}, "notes_on_the_results": {"notes": ["Both edges belong to the spin of the positive moments.", "The remaining notes are on the crystal's structure and ground state.", "The crystal's relaxation began in space group P1 with 9 atoms in the primitive cell, and ended within 0.03 Å of the higher symmetry of space group P312."]}, "run_times": {"this_property": ["HSE06 single point with band energies (9 atoms, 48 k-points, bands at 7 k-points, spin-polarised): 2.6 min on 16 vCPUs (Intel Xeon)."]}}